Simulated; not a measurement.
{"formula": "V3Ni2Rh3", "space_group": "Pmmm", "property": "plasma frequency and Fermi velocity", "method": {"name": "r²SCAN", "program": "The DFT code and BoltzTraP2 26.3.1", "known_error": "In our tests on 28 metals, its plasma frequencies missed the measured ones by 13% in the median and were mostly too high, most of all in the magnets Fe and FeSn, at 1.7 and 2.6 times the measured."}, "notes": ["BoltzTraP2 interpolated the bands from 2997 irreducible k-points. The sums over the Fermi surface are at 300 K, without spin–orbit coupling. The plasma frequency is Drude's, unscreened. All electrons are taken to have one mean free path λ, which isn't calculated. Correlations that make electrons heavier are left out.", "These are the figures of the magnetic order that is given, and can change much with that order."], "caution": "The crystal's structure or ground state is in some doubt; see the notes after the results.", "values": {"plasma_frequency_eV": 3.63, "rms_fermi_velocity_1e5_m_per_s": 3.01, "resistivity_times_mean_free_path_1e-16_ohm_m2": 12.4, "lowest_plasma_frequency_eV": 2.7, "highest_plasma_frequency_eV": 4.25, "resistivity_times_mean_free_path_along_best_axis_1e-16_ohm_m2": 9.19, "resistivity_times_mean_free_path_along_worst_axis_1e-16_ohm_m2": 21.3}, "structure": {"cell": {"a": 3.733, "b": 3.754, "c": 7.182}, "sites": [["V", "1a", 0, 0, 0], ["V", "2s", 0.5, 0, 0.2521], ["Ni", "2r", 0, 0.5, 0.2511], ["Rh", "1c", 0, 0, 0.5], ["Rh", "1f", 0.5, 0.5, 0], ["Rh", "1h", 0.5, 0.5, 0.5]], "relaxed_in": "r²SCAN", "starting_structure": "a calculated one from the Alexandria database"}, "ground_state": {"method": "r²SCAN", "program": "dft", "energy_above_hull_meV_per_atom": 49, "magnetic_order": "antiferromagnetic"}, "notes_on_the_results": {"notes": ["The plasma frequency is 4.25 eV along b, 3.77 along a and 2.70 along c, with a root mean square of 3.63. On their own k-mesh, these sums have 0.70 states per eV and atom at the Fermi level.", "The resistivity times λ is 9.19 × 10⁻¹⁶ Ω m² along b, 11.5 along a and 21.3 along c, with a harmonic mean of 12.4.", "The remaining notes are on the crystal's structure and ground state.", "DFT often gives a metal weak moments that the real one lacks, so this one's may not be real."]}, "run_times": {"this_property": ["r²SCAN single point with band energies, 22 runs (16 atoms, 450 k-points, spin-polarised): from 44 s (bands at 75 k-points) to 1.7 min (bands at 320 k-points) on 16 vCPUs (AMD EPYC), summing to 26 min.", "BoltzTraP2, band interpolation and Boltzmann transport, 5 runs (16 atoms): from 6 s (26 bands, 75 irreducible k-points) to 67 s (30 bands, 2,997 irreducible k-points) on 4 vCPUs (Intel Xeon), summing to 1.7 min.", "Together these used 7.0 vCPU-hours."]}}